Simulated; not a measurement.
{"formula": "Pd2RuO6", "space_group": "P4_2/mnm", "property": "band gap", "method": {"name": "HSE06, without phonons or spin–orbit coupling", "program": "dft", "known_error": "In our one test on a magnet of a 4d or 5d metal HSE06's gap was about 2 eV wider than the measured one, and in 44 magnetic insulators of 3d metals it missed by 0.7 eV on average."}, "notes": ["The least direct gap is taken within one spin.", "The remaining notes are on the crystal's structure and ground state.", "Without a U, r²SCAN can turn an insulating oxide or halide with moments into a metal.", "r²SCAN can give a metal moments that are too large, or that the real one lacks, and can choose the wrong order."], "caution": "Some of these results are doubtful; see the notes after them.", "structure": {"cell": {"a": 4.542, "c": 9.316}, "sites": [["Pd", "4e", 0, 0, 0.333], ["Ru", "2a", 0, 0, 0], ["O", "4f", 0.3022, 0.3022, 0], ["O", "8j", 0.3097, 0.3097, 0.3361]], "relaxed_in": "r²SCAN", "starting_structure": "a calculated one from the Alexandria database"}, "values": {"band_gap_eV": 0.46, "gap_type": "between opposite spins", "valence_top_at": "R", "conduction_bottom_at": "Γ", "least_direct_gap_eV": 0.61, "least_direct_gap_at": "Γ"}, "ground_state": {"method": "r²SCAN", "program": "dft", "energy_above_hull_meV_per_atom": 7, "band_gap_eV": 0.0, "magnetic_order": "ferromagnetic", "kind_of_order_is_decided_in_this_method": false}, "notes_on_the_results": {"notes": ["The valence top is in the minority spin, and the conduction bottom in the other.", "HSE06 can hold up moments and open a false gap in a compound of a 4d or 5d metal that is really a metal, as many ruthenates and molybdates are.", "The remaining notes are on the crystal's structure and ground state.", "The magnetic order is undecided, since the lowest states are too close to rank with confidence.", "The ground state leaves out spin–orbit coupling, which is strong on Ru, and can change or remove the moments, and with them the order and any gap."]}, "run_times": {"this_property": ["HSE06 single point with band energies, 3 runs (18 atoms, 72 k-points, spin-polarised): from 45 s (bands at 3 k-points) to 89 s (bands at 9 k-points) on 16 vCPUs (AMD EPYC), summing to 3.3 min.", "PBEsol+U single point, 6 runs (18 atoms, 16 k-points, spin-polarised): 7 to 10 s each on 4 vCPUs (AMD EPYC), summing to 50 s.", "PBEsol+U search for the lowest filling of the orbitals (18 atoms, 16 k-points, spin-polarised, light settings): 35 s on 4 vCPUs (AMD EPYC).", "Together these used 58 vCPU-minutes."]}}